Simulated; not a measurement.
{"formula": "CdZn3Se4", "space_group": "Amm2", "property": "relaxed structure and formation energy", "method": {"name": "r²SCAN+rVV10", "program": "dft", "known_error": "On compounds with a large volume per atom in our tests, it missed measured formation enthalpies by 0.06 eV per atom and volumes by 1.7% on average. Its competing phases and elements may have used one too. Put on one zero, their energies agreed within 0.13 meV per atom in nine of ten, but about one magnetic run in fifty ended in another state."}, "notes": ["A learned potential took the relaxation's first steps, and DFT finished it. No distortion of lower symmetry was looked for, except any that an order of spins or orbitals brings, so the crystal may be unstable against one.", "The hull is built from a list of measured and predicted phases of these elements, in the same method. Most of those were relaxed by a learned potential and then loosely by DFT, which in a few left the potential's cell as it was.", "A label such as Zn1 counts that element's sites, in the structure's order.", "The formation energy is relative to hcp Cd, hcp Zn and trigonal Se.", "The relaxed crystal is itself among the listed phases, one from the Materials Project.", "The gap in r²SCAN+rVV10 is typically 20 to 30% too narrow, by our tests."], "structure": {"cell": {"a": 4.057, "b": 8.147, "c": 11.548}, "sites": [["Cd", "2a", 0, 0, 0], ["Zn", "2a", 0, 0, 0.4969], ["Zn", "4e", 0.5, 0.2486, 0.2477], ["Se", "2b", 0.5, 0, 0.3722], ["Se", "2b", 0.5, 0, 0.8606], ["Se", "4d", 0, 0.2381, 0.6284]], "relaxed_in": "r²SCAN+rVV10", "before_relaxation": {"source": "a calculated one from the Materials Project", "space_group": "Amm2", "cell": {"a": 4.14, "b": 8.287, "c": 11.727}, "sites": [["Cd", "2a", 0, 0, 0], ["Zn", "2a", 0, 0, 0.4987], ["Zn", "4e", 0.5, 0.2492, 0.2487], ["Se", "2b", 0.5, 0, 0.3736], ["Se", "2b", 0.5, 0, 0.8621], ["Se", "4d", 0, 0.2392, 0.6295]]}}, "values": {"formation_energy_eV_per_atom": -0.784, "energy_above_hull_meV_per_atom": 19, "cohesive_energy_eV_per_atom": 2.93, "band_gap_eV": 1.46, "gap_is_direct": true, "least_direct_gap_eV": 1.46, "density_g_per_cm3": 5.43, "volume_Å3_per_atom": 23.86, "magnetic_order": "none", "dimensions_of_bonding": 3, "is_polar": true, "nearest_neighbours_Å": {"Zn–Se": 2.43, "Cd–Se": 2.59}, "neighbours": {"Cd": "4 Se (2 at 2.59 and 2 at 2.60 Å) [CdSe₄ tetrahedron, angles 103 to 111°]", "Zn1": "4 Se (2 at 2.46 and 2 at 2.49 Å) [ZnSe₄ tetrahedron, angles 104 to 111°]", "Zn2": "4 Se (1 at 2.43, 2 at 2.45 and 1 at 2.48 Å) [ZnSe₄ tetrahedron, angles 105 to 112°]", "Se1": "4 Zn (2 at 2.48 and 2 at 2.49 Å)", "Se2": "2 Zn at 2.43 Å and 2 Cd at 2.59 Å", "Se3": "3 Zn (2 at 2.45 and 1 at 2.46 Å) and 1 Cd at 2.60 Å"}, "lowest_mixture_of_other_formulas": [{"formula": "ZnSe", "space_group": "F-43m", "share_of_atoms": 0.75, "formation_energy_eV_per_atom": -0.828, "structure_is_from": "the Materials Project"}, {"formula": "CdSe", "space_group": "P6_3mc", "share_of_atoms": 0.25, "formation_energy_eV_per_atom": -0.726, "structure_is_from": "the Materials Project"}], "energy_above_that_mixture_meV_per_atom": 19}, "measured": ["Measured on Zn3CdSe4 (alloy, F-43m): band gap 2.46 eV (film, 15 K, photoluminescence)."], "notes_on_the_results": {"notes": ["Through its 4 Se, Cd shares corners with 2 Cd (Cd–Se–Cd 103°) and 10 Zn. Through its 4 Se, Zn1 shares corners with 2 Cd and 10 Zn (Zn–Se–Zn 109 to 112°). Through its 4 Se, Zn2 shares corners with 4 Cd and 8 Zn (Zn–Se–Zn 109 to 115°).", "Another structure of this formula, one from the Materials Project in space group P-43m, lies 6 meV per atom below the crystal. That structure has a formation energy of −0.789 eV per atom and 23.8 Å³ per atom, and is listed with 8 atoms in its primitive cell. On its own mesh of k-points, that structure's gap is 1.6 eV in r²SCAN+rVV10.", "No moments survive from a start with parallel spins.", "The band gap is direct, at Γ."]}, "run_times": {"relaxation_and_ground_state": ["The learned potential PET-MAD, first guess at the structure, which DFT may not use (8 atoms): 12 s on 4 vCPUs (AMD EPYC).", "r²SCAN+rVV10 single point, 2 runs (8 atoms): 12 s (54 k-points, spin-polarised) and 19 s (224 k-points) on 4 vCPUs (AMD EPYC).", "r²SCAN+rVV10 relaxation (8 atoms, 54 k-points, 5 steps): 14 s on 4 vCPUs (AMD EPYC).", "r²SCAN+rVV10 single point with band energies, 2 runs (8 atoms, 54 k-points): 10 s (bands at 4 k-points) and 18 s (bands at 76 k-points) on 4 vCPUs (AMD EPYC).", "Together these used 5.7 vCPU-minutes."]}}